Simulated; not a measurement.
{"material": "amorphous Fe₅₇B₂₅Nb₁₈", "nominal_atomic_percent": {"B": 25.0, "Fe": 57.0, "Nb": 18.0}, "how_its_cells_were_made": "The learned potential PET-OMat-S 1.0 cooled 4 melts of about 100 atoms (starting temperature 2700 to 3700 K) at 75 to 100 K/ps, with its pressure corrected to DFT's, to 45% of their starting temperature, and then to 300 K in a few ps. VASP, in r²SCAN at one k-point, with collinear spin from a ferromagnetic start, then relaxed each glass's atoms and volume at 0 K. So fast a quench leaves more disorder than a real glass has, and the composition may really crystallise or unmix.", "cell": "Number 2 of 4. One cell's values scatter about the glass's.", "atoms_in_the_cell": {"B": 26, "Fe": 58, "Nb": 18}, "structure": {"method": "A learned potential's quench, relaxed in r²SCAN by VASP.", "cubic_cell_side_angstrom": 10.478, "positions_angstrom": {"B": [[5.19, 10.11, 0.71], [4.49, 3.87, 3.02], [9.28, 8.44, 0.98], [8.75, 1.83, 5.62], [6.43, 1.51, 9.28], [2.18, 1.82, 4.41], [5.51, 4.11, 4.71], [3.77, 6.38, 8.54], [0.18, 2.65, 9.24], [7.04, 5.13, 0.01], [0.15, 10.16, 8.59], [4.18, 8.49, 3.87], [7.25, 2.51, 8.1], [7.77, 9.5, 7.95], [2.27, 8.45, 10.26], [0.44, 6.56, 7.34], [8.81, 4.65, 0.1], [10.25, 5.15, 4.2], [6.07, 4.69, 3.08], [8.83, 6.21, 4.67], [9.54, 3.89, 9.24], [4.0, 1.32, 4.37], [1.89, 2.65, 6.03], [0.49, 1.06, 9.62], [7.85, 2.07, 2.52], [4.54, 1.27, 1.17]], "Fe": [[4.7, 10.21, 7.61], [5.08, 0.04, 2.78], [2.84, 4.23, 1.83], [6.72, 8.95, 6.27], [0.51, 7.08, 0.46], [4.49, 0.94, 9.65], [0.78, 1.45, 7.58], [1.74, 4.98, 5.16], [6.97, 3.35, 6.19], [1.45, 5.85, 2.74], [3.18, 2.26, 7.93], [6.8, 1.15, 1.02], [3.15, 8.38, 8.21], [10.42, 3.23, 5.44], [2.3, 10.38, 9.0], [3.29, 4.31, 9.37], [9.14, 2.71, 7.39], [8.39, 8.36, 4.63], [2.06, 8.11, 2.02], [3.08, 10.21, 1.04], [3.36, 2.05, 2.58], [5.86, 6.29, 1.32], [9.46, 5.15, 6.39], [4.42, 8.36, 1.88], [5.48, 7.34, 7.66], [9.59, 1.69, 3.59], [1.04, 1.13, 2.45], [7.05, 7.27, 9.45], [2.94, 0.65, 6.2], [4.1, 8.26, 5.89], [6.45, 9.86, 9.45], [5.8, 2.31, 3.39], [0.82, 4.56, 0.2], [7.48, 6.36, 3.01], [0.69, 8.23, 8.74], [7.0, 0.83, 7.0], [2.49, 6.63, 6.7], [4.69, 8.34, 9.96], [0.98, 3.43, 3.19], [2.21, 7.61, 4.37], [6.15, 8.26, 3.88], [10.41, 9.61, 4.01], [9.76, 4.9, 2.1], [9.23, 10.33, 6.65], [5.32, 3.03, 8.38], [1.78, 6.29, 9.01], [5.13, 10.25, 5.1], [7.53, 4.04, 1.72], [8.46, 6.55, 0.72], [5.05, 2.1, 6.04], [8.94, 8.75, 9.54], [5.33, 5.54, 9.45], [0.52, 0.98, 5.28], [0.26, 6.93, 5.28], [7.48, 3.13, 9.97], [3.46, 3.37, 4.7], [9.73, 6.06, 9.08], [8.91, 10.42, 2.1]], "Nb": [[8.79, 7.55, 7.11], [2.59, 10.07, 3.74], [5.16, 3.52, 0.74], [6.63, 6.14, 5.5], [4.18, 6.06, 3.73], [7.01, 8.78, 1.42], [4.36, 4.78, 6.79], [8.15, 3.85, 4.15], [7.48, 0.4, 4.28], [0.51, 9.86, 0.6], [8.71, 0.87, 9.22], [9.94, 7.47, 2.86], [3.29, 6.3, 0.57], [2.22, 2.15, 0.17], [1.16, 9.12, 6.46], [1.08, 4.2, 7.76], [9.68, 2.43, 0.92], [7.42, 4.91, 8.1]]}}, "density": {"method": "The volume that VASP's r²SCAN gave after the learned potential's quench.", "known_error": "Against 31 measured amorphous metals it was 3% high on average, and its root-mean-square error in a change was 9%.", "g_per_cm3": 7.49}}